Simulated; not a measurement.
{"material": "amorphous SiO₂/largely crystalline HfO₂ with an oxide layer of 75% Ge and 25% Sr", "family": "dipole layers between amorphous silica and largely crystalline hafnia", "design": {"dopant": "Ge", "codopant": "Sr", "share": 25}, "added_cations_1e14_per_cm2": {"Ge": 5.44, "Sr": 1.81}, "method": "Learned potentials made this structure. NEP89 quenched the two films, and PET-MAD relaxed them, and then, with every mass set to 25 u, melted the middle of the stack at 5000 K, held it at 3200 K for 4.5 ps, cooled it to 1400 K in 9 ps and then to 100 K, and relaxed it. r²SCAN at 500 eV (PAW, Γ point, dipole correction) then relaxed it for up to 12 steps, towards 0.12 eV/Å. Atoms tagged 0 stayed where the potentials put them, and those tagged 2 moved as one body. The undoped stacks' and crystalline oxides' values were calculated beforehand in the DFT code, with the same PAW files. A threshold shift is the vacuum step of a blank, which is the same stack with a layer of HfO₂, less this stack's.", "check_against_measurements": "This method missed its check: for six elements, differences between mean shifts were 0.32 V off, where 0.25 was allowed and predicting no change gives 0.44. That supports a large change's direction, and not its size. The other quantities are unchecked. No measured shift was compared for Ge. Measured with Sr alone, in other stacks: the most negative of five caps of unknown dose (Kirsch et al., Applied Physics Letters, 2008), whose shifts were 0.25 to 0.6 V in size (Sivasubramani et al., VLSI Symposium 2007).", "limits": "There is no silicon channel, gate metal or fixed charge, and the layer was put at the interface by hand. The potentials have no explicit long-range electrostatics. PET-MAD's energies favour large dipoles more than r²SCAN's do, so it probably exaggerates differences between layers. The slab's free faces can set its gap. The melt's height is fixed by an assumed volume for each oxide, which the added thickness mostly repeats.", "note": "This is one small glass. Its step scatters from glass to glass by 0.6 to 1.2 V, depending on the layer, so only the mean of many is a prediction. A state's shares are as the DFT code divides it among the atoms, and another division would give other shares.", "zero_of_the_shifts": "The blank only adds HfO₂ to HfO₂, which should shift nothing, yet its vacuum step lies 0.26 ± 0.05 V from that of the stack with no layer, for an unknown cause. So the zero of these shifts is unsure by about that much, and those from the blank were mostly more negative than the measured ones.", "threshold_shift_of_all_cells_V": {"mean": -0.5, "standard_error": 0.07, "cells": 128, "mean_from_the_stack_with_no_layer": -0.235}, "r2SCAN": {"vacuum_step_hafnia_less_silica_eV": -2.216, "slab_gap_eV": 3.284, "highest_filled_state_shares": {"O": 0.94, "Si": 0.05, "Hf": 0.0, "Ge": 0.0, "Sr": 0.01}, "lowest_empty_state_shares": {"O": 0.6, "Si": 0.01, "Hf": 0.13, "Ge": 0.22, "Sr": 0.05}, "threshold_shift_V": 0.624, "largest_force_left_eV_per_angstrom": 0.094, "dopants": {"Ge": {"effective_coordination_number": 4.08, "oxygen_bond_angstrom": 1.772, "share_of_its_oxygens_on_Si": 0.25, "share_of_its_oxygens_on_Hf": 0.45}, "Sr": {"effective_coordination_number": 4.74, "oxygen_bond_angstrom": 2.535, "share_of_its_oxygens_on_Si": 0.45, "share_of_its_oxygens_on_Hf": 0.27}}, "Si_O_Si_bridges": 45, "oxygens_on_one_Si": 6, "O_O_bonds": 0}, "structure_from_the_learned_potentials": {"cell_angstrom": [10.5, 10.5, 29.0], "elements": "O O O Si O Si O Si O O O Si Si O Si O Si O O Si O O O Si Si O O O Si Si O Si O Si O Si O Si O Si O O Si O Si O O O O Si O O O O O O O O O O Si O Si O Si O O O O O Si O O O O O Hf O Hf Hf Hf Hf O O O O Hf O O Hf O O Hf O O Hf O O Hf O O O Hf O O O O Hf O Hf Hf O O O Hf O Hf O Hf O Hf O O Hf O O O O O O O O O O Hf Hf O Hf O Hf O O Hf O O O Ge O Ge Ge O O Ge O O O Sr Ge Sr O O O Ge O O O", "tags": "0001011001011100000101101101110001101010100110110100101011000011010100011111211122112121222222122211211121212212221112121112222121121121221221121111111111111111111111", "positions_angstrom": [[5.747, 2.725, 7.574], [1.735, 3.892, 5.605], [0.318, 4.396, 7.752], [6.299, 3.035, 9.036], [6.294, 5.914, 7.434], [4.854, 3.952, 11.414], [2.205, 2.381, 12.435], [0.259, 4.372, 6.124], [9.318, 0.576, 5.344], [10.391, 7.04, 12.356], [5.131, 6.697, 5.338], [10.301, 8.609, 12.702], [1.053, 5.076, 9.073], [4.777, 2.488, 12.112], [8.843, 1.992, 6.004], [10.344, 5.91, 5.721], [7.461, 5.685, 8.536], [9.013, 8.357, 5.984], [1.593, 8.544, 7.708], [3.618, 1.441, 12.494], [6.5, 4.325, 5.383], [5.602, 9.896, 10.459], [0.148, 9.462, 11.356], [5.953, 2.95, 5.985], [2.812, 7.807, 8.615], [3.232, 8.545, 9.996], [3.918, 0.04, 8.57], [10.432, 5.704, 10.065], [10.139, 5.617, 11.656], [4.033, 9.974, 10.105], [9.634, 3.344, 5.514], [9.035, 6.769, 6.186], [1.346, 0.962, 8.376], [2.001, 3.823, 11.594], [7.021, 7.127, 12.606], [6.416, 5.857, 5.805], [8.832, 9.066, 13.259], [2.049, 9.017, 6.225], [6.77, 1.682, 9.764], [10.226, 0.905, 8.407], [7.199, 6.345, 9.996], [4.352, 7.884, 7.677], [3.193, 3.701, 6.333], [2.164, 6.305, 8.87], [7.204, 5.95, 11.613], [0.735, 9.336, 5.368], [3.37, 0.342, 11.322], [1.696, 3.852, 9.986], [9.304, 1.963, 7.573], [6.825, 0.413, 10.773], [8.743, 6.346, 7.758], [9.842, 10.011, 7.68], [3.973, 0.786, 13.959], [4.4, 3.028, 5.42], [8.642, 1.037, 14.915], [3.531, 5.275, 6.814], [5.045, 3.709, 9.823], [6.09, 4.787, 11.931], [7.236, 1.981, 5.669], [2.794, 10.474, 6.333], [9.833, 9.723, 6.08], [7.792, 6.409, 5.23], [9.631, 0.208, 11.117], [9.512, 1.008, 12.534], [3.943, 6.858, 6.441], [10.028, 1.231, 9.963], [7.516, 4.09, 8.853], [0.697, 4.507, 12.334], [2.828, 7.73, 5.627], [3.059, 2.506, 7.456], [2.815, 0.906, 7.685], [6.908, 0.949, 12.296], [0.358, 0.024, 18.109], [2.558, 6.507, 15.817], [9.072, 0.197, 19.857], [0.359, 7.962, 18.227], [0.394, 5.636, 23.339], [6.62, 9.888, 14.21], [9.066, 3.944, 18.295], [0.349, 1.335, 19.676], [2.145, 8.3, 22.235], [7.393, 5.636, 23.339], [9.199, 5.488, 19.712], [1.854, 9.101, 16.363], [7.394, 6.888, 21.756], [5.761, 0.228, 19.619], [9.143, 8.299, 22.238], [7.215, 2.69, 18.108], [7.391, 4.164, 21.952], [5.64, 3.049, 22.242], [0.392, 9.415, 21.952], [9.142, 4.488, 23.767], [7.394, 0.384, 23.345], [7.391, 1.638, 21.764], [9.396, 8.944, 16.21], [0.393, 0.383, 23.346], [5.648, 9.737, 23.767], [2.143, 4.486, 23.769], [2.135, 3.86, 18.361], [2.186, 2.763, 20.098], [7.396, 9.417, 21.948], [5.555, 8.008, 20.026], [7.401, 6.683, 19.584], [5.589, 5.468, 19.906], [5.638, 1.68, 23.718], [8.213, 10.092, 10.587], [2.141, 6.928, 23.707], [0.381, 6.607, 19.642], [5.643, 6.931, 23.709], [3.892, 5.636, 23.338], [5.636, 4.007, 18.526], [3.89, 4.163, 21.949], [9.141, 9.735, 23.77], [9.145, 1.678, 23.718], [2.013, 9.334, 18.357], [9.101, 7.993, 20.059], [5.541, 9.283, 18.178], [2.14, 1.676, 23.72], [9.185, 9.261, 18.248], [5.64, 4.49, 23.764], [3.85, 1.317, 19.661], [1.57, 3.903, 15.992], [5.643, 2.757, 20.128], [2.141, 3.046, 22.244], [0.393, 6.888, 21.754], [3.893, 6.889, 21.754], [2.146, 9.734, 23.765], [3.954, 5.22, 17.868], [9.145, 6.929, 23.711], [2.151, 5.431, 19.705], [2.235, 7.999, 20.044], [0.393, 1.636, 21.762], [0.432, 5.317, 17.805], [3.978, 7.777, 17.942], [9.141, 3.048, 22.243], [3.886, 6.624, 19.707], [3.89, 1.637, 21.762], [5.646, 8.3, 22.235], [7.34, 8.148, 18.125], [3.895, 0.383, 23.345], [3.898, 9.416, 21.951], [9.038, 2.79, 20.026], [7.429, 1.345, 19.66], [0.393, 4.163, 21.952], [10.497, 6.676, 15.354], [7.749, 0.321, 17.623], [7.762, 1.675, 16.374], [0.401, 2.803, 18.289], [1.096, 5.565, 16.115], [8.056, 0.193, 13.452], [6.089, 1.773, 15.736], [3.761, 10.363, 18.243], [0.459, 8.462, 15.573], [3.892, 2.744, 18.184], [5.551, 6.447, 15.81], [8.93, 3.051, 16.386], [0.132, 2.408, 14.438], [5.366, 0.313, 15.001], [7.37, 7.629, 14.842], [3.402, 4.631, 11.749], [2.062, 0.268, 19.957], [8.638, 5.126, 11.9], [4.1, 6.532, 16.593], [7.33, 5.185, 18.102], [5.195, 9.604, 16.245], [0.812, 8.962, 13.915]]}, "structure_after_r2SCAN": {"cell_angstrom": [10.5, 10.5, 29.0], "elements": "O O O Si O Si O Si O O O Si Si O Si O Si O O Si O O O Si Si O O O Si Si O Si O Si O Si O Si O Si O O Si O Si O O O O Si O O O O O O O O O O Si O Si O Si O O O O O Si O O O O O Hf O Hf Hf Hf Hf O O O O Hf O O Hf O O Hf O O Hf O O Hf O O O Hf O O O O Hf O Hf Hf O O O Hf O Hf O Hf O Hf O O Hf O O O O O O O O O O Hf Hf O Hf O Hf O O Hf O O O Ge O Ge Ge O O Ge O O O Sr Ge Sr O O O Ge O O O", "tags": "0001011001011100000101101101110001101010100110110100101011000011010100011111211122112121222222122211211121212212221112121112222121121121221221121111111111111111111111", "positions_angstrom": [[5.747, 2.725, 7.574], [1.735, 3.892, 5.605], [0.318, 4.396, 7.752], [6.25, 3.09, 9.034], [6.294, 5.914, 7.434], [4.757, 3.96, 11.355], [2.03, 2.447, 12.348], [0.259, 4.372, 6.124], [9.318, 0.576, 5.344], [10.15, 7.074, 12.314], [5.131, 6.697, 5.338], [10.018, 8.631, 12.678], [1.018, 5.113, 9.052], [4.592, 2.467, 11.962], [8.843, 1.992, 6.004], [10.344, 5.91, 5.721], [7.461, 5.685, 8.536], [9.013, 8.357, 5.984], [1.593, 8.544, 7.708], [3.394, 1.475, 12.37], [6.5, 4.325, 5.383], [5.477, 9.908, 10.522], [-0.055, 9.486, 11.367], [5.953, 2.95, 5.985], [2.805, 7.798, 8.601], [3.181, 8.527, 9.993], [3.918, 0.04, 8.57], [10.384, 5.764, 10.021], [10.039, 5.656, 11.593], [3.93, 9.975, 10.098], [9.634, 3.344, 5.514], [9.035, 6.769, 6.186], [1.346, 0.962, 8.376], [1.922, 3.901, 11.565], [6.949, 7.013, 12.631], [6.416, 5.857, 5.805], [8.539, 9.102, 13.216], [2.049, 9.017, 6.225], [6.629, 1.739, 9.802], [10.226, 0.905, 8.407], [7.169, 6.316, 10.007], [4.352, 7.884, 7.677], [3.193, 3.701, 6.333], [2.15, 6.305, 8.852], [7.144, 5.864, 11.61], [0.735, 9.336, 5.368], [3.154, 0.364, 11.217], [1.631, 3.892, 9.969], [9.304, 1.963, 7.573], [6.677, 0.458, 10.779], [8.743, 6.346, 7.758], [9.842, 10.011, 7.68], [3.697, 0.812, 13.822], [4.4, 3.028, 5.42], [8.337, 1.253, 14.846], [3.531, 5.275, 6.814], [4.984, 3.816, 9.757], [6.043, 4.686, 11.922], [7.236, 1.981, 5.669], [2.794, 10.474, 6.333], [9.833, 9.723, 6.08], [7.792, 6.409, 5.23], [9.479, 0.262, 11.109], [9.306, 1.057, 12.52], [3.943, 6.858, 6.441], [9.993, 1.231, 9.959], [7.516, 4.09, 8.853], [0.634, 4.614, 12.304], [2.828, 7.73, 5.627], [3.059, 2.506, 7.456], [2.815, 0.906, 7.685], [6.706, 0.971, 12.309], [-0.296, 0.217, 18.056], [1.877, 6.696, 15.742], [8.393, 0.367, 19.811], [-0.328, 8.153, 18.172], [-0.304, 5.79, 23.252], [6.382, 9.963, 14.297], [8.382, 4.163, 18.216], [-0.334, 1.526, 19.598], [1.447, 8.455, 22.147], [6.695, 5.791, 23.252], [8.507, 5.671, 19.645], [1.255, 9.27, 16.377], [6.697, 7.043, 21.668], [5.13, 0.418, 19.462], [8.445, 8.454, 22.15], [6.57, 2.95, 18.04], [6.694, 4.319, 21.864], [4.943, 3.203, 22.154], [-0.305, 9.57, 21.864], [8.444, 4.643, 23.679], [6.697, 0.539, 23.258], [6.693, 1.792, 21.676], [8.818, 9.16, 16.121], [-0.304, 0.538, 23.258], [4.95, 9.892, 23.68], [1.446, 4.641, 23.682], [1.456, 4.028, 18.243], [1.507, 2.938, 19.998], [6.698, 9.572, 21.861], [4.867, 8.172, 19.95], [6.718, 6.896, 19.496], [4.897, 5.631, 19.828], [4.94, 1.835, 23.63], [8.068, 10.17, 10.55], [1.444, 7.083, 23.62], [-0.305, 6.779, 19.562], [4.945, 7.086, 23.622], [3.194, 5.791, 23.25], [4.97, 4.193, 18.436], [3.192, 4.318, 21.862], [8.443, 9.89, 23.682], [8.447, 1.833, 23.63], [1.328, 9.519, 18.35], [8.412, 8.164, 19.982], [4.825, 9.43, 18.106], [1.443, 1.831, 23.633], [8.526, 9.475, 18.16], [4.943, 4.645, 23.676], [3.182, 1.506, 19.57], [0.95, 4.101, 15.945], [4.948, 2.926, 20.036], [1.443, 3.2, 22.157], [-0.305, 7.042, 21.667], [3.196, 7.043, 21.667], [1.448, 9.889, 23.677], [3.297, 5.402, 17.747], [8.448, 7.084, 23.624], [1.473, 5.596, 19.587], [1.546, 8.15, 19.981], [-0.305, 1.791, 21.675], [-0.262, 5.513, 17.73], [3.306, 7.935, 17.865], [8.443, 3.203, 22.156], [3.2, 6.771, 19.618], [3.192, 1.792, 21.675], [4.948, 8.455, 22.148], [6.676, 8.395, 18.05], [3.198, 0.538, 23.258], [3.2, 9.571, 21.864], [8.362, 2.977, 19.955], [6.782, 1.552, 19.545], [-0.305, 4.318, 21.865], [9.809, 6.859, 15.326], [7.323, 0.661, 17.516], [7.336, 1.905, 16.203], [-0.296, 3.0, 18.214], [0.425, 5.752, 16.062], [7.826, 0.234, 13.472], [5.699, 1.963, 15.515], [3.077, 10.527, 18.197], [-0.109, 8.636, 15.543], [3.222, 2.923, 18.086], [4.903, 6.694, 15.713], [8.308, 3.39, 16.257], [-0.385, 2.798, 14.182], [5.051, 0.428, 14.895], [6.96, 7.623, 14.841], [3.336, 4.681, 11.735], [1.388, 0.458, 19.914], [8.586, 5.031, 11.852], [3.437, 6.722, 16.481], [6.644, 5.444, 18.011], [4.666, 9.872, 16.205], [0.475, 8.981, 13.924]]}, "run_times": ["melt and quench of 2 cells with the learned potential PET-MAD, 64 runs (166 atoms): 2,012 to 7,295 s each on 4 vCPUs (AMD EPYC, Intel Xeon).", "r²SCAN relaxation, 128 runs (166 atoms): 103 to 1,021 s each on 16 vCPUs (AMD EPYC, Intel Xeon).", "HSE06 single point, 4 runs (166 atoms): 735 to 802 s each on 16 vCPUs (AMD EPYC, Intel Xeon)."]}